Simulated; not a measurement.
{"formula": "NpHf2Se6", "space_group": "C2/m", "property": "Bader charges", "method": {"name": "r²SCAN+rVV10, with Bader's analysis of the density", "program": "our DFT code", "known_error": "In our tests on over 100 crystals, our DFT code's and VASP's mean charges of an element differed by 0.01 e in the median, and by about 0.3 e at most, in perchlorates, where our DFT code's match a calculation with all the electrons."}, "notes": ["Sites are numbered by element in the order of the structure's list, and are given only where an element's atoms differ by 0.05 e or more.", "A Bader charge is not an oxidation state: in a salt it's usually smaller, and in an alloy it also counts how the atoms share the space.", "Our own script averages the atoms' charges, and gives any maximum of the density on a bond between two like atoms of a non-metal or metalloid to those atoms.", "The values leave out spin–orbit coupling.", "The remaining notes are on the crystal's structure and ground state.", "A partly filled 5f shell has several states in r²SCAN, and a calculation can end in one that is up to 0.1 eV per atom above the lowest, with another gap and another ranking of the magnetic orders.", "The ground state's moments on neptunium are the spins alone, without the orbital moments that spin–orbit coupling brings. The real moments on neptunium, and their order, may be quite different, or they may vanish.", "r²SCAN puts the filled 5f levels of neptunium too high and the empty ones too low, so the real gap may be much wider than r²SCAN's.", "r²SCAN+rVV10 can choose the wrong magnetic order, or give one to a crystal that really has none."], "values": {"mean_charges_e": {"Np": 1.87, "Hf": 2.1, "Se": -1.01}, "charges_of_unlike_sites_e": {"Se1": -1.01, "Se2": -1.05, "Se3": -0.97}, "mean_basin_volumes_Å3": {"Np": 19.9, "Hf": 13.2, "Se": 33.4}}, "structure": {"cell": {"a": 16.806, "b": 3.871, "c": 7.763, "beta": 102.48}, "sites": [["Np", "2a", 0, 0, 0], ["Hf", "4i", 0.3295, 0, 0.6585], ["Se", "4i", 0.1717, 0, 0.1021], ["Se", "4i", 0.1677, 0, 0.5815], ["Se", "4i", 0.4919, 0, 0.7348]], "relaxed_in": "r²SCAN+rVV10", "starting_structure": "a calculated one from the Alexandria database"}, "ground_state": {"method": "r²SCAN+rVV10", "program": "our DFT code", "energy_above_hull_meV_per_atom": 63, "magnetic_order": "antiferromagnetic"}, "run_times": {"this_property": ["Our DFT code, r²SCAN+rVV10 single point with Bader charges (18 atoms, 96 k-points, spin-polarised): 29 min on 16 vCPUs (Intel Xeon)."]}}